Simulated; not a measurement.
{"step": "Ru(cymene)(chd)* → Ru(cyclo[C(CH(CH3)2)CHCHC(CH2)CHCH])(chd)* + H*", "covered_by": "cymene*, 1 in the cell, or 0.6 a nm²", "abbreviations": {"cymene": "p-cymene, C10H14", "chd": "1,3-cyclohexadiene, C6H8"}, "face": "Ru(0001)", "about": "Part of a network of reactions for the thermal atomic layer deposition of Ru on itself. The slab was cut from the crystal at rev-vdW-DF2's lattice (a = 2.711, c = 4.276 Å), and is 6.4 Å thick, with its lowest 50% of atoms held. In rev-vdW-DF2's tests of this slab with Cl, CO and an adatom, a finer k-mesh than the energies' moved an energy of adsorption by up to 0.01 eV (0.5%), a wider cell (where the site was the same) by 0.01 eV (0.6%), and more held layers by 0.07 eV (3.3%), where the percentages are of those energies' mean size.", "method": "Plane-wave PAW DFT in our DFT code. rev-vdW-DF2 made the structures and vibrations, from starts that learned potentials proposed, and r²SCAN+rVV10, optB88-vdW and RPBE are single points on those structures. optB88-vdW is close kin to rev-vdW-DF2, so their agreement shows little. RPBE has no dispersion, so it binds large fragments too weakly, to the slab and to each other. A star marks what is adsorbed. Energies are electronic, with no zero-point energy unless they say so. PET-MAD ran with D3 dispersion. The slab is Ru100, with its lowest 50 atoms held, in a cell of 1.59 nm² by 27.5 Å, with a dipole correction. Its k-mesh is 2×2 shifted for structures and 3×3 shifted for energies, which are extrapolated from a Gaussian smearing of 0.2 eV. Each energy had a search for lower electronic states. rev-vdW-DF2's also tested for a magnet, and the other methods have spin only where it found one. In a bond or a structure the slab's atoms are marked (s) and the layer's (l), and z is from the slab's highest atom under the layer alone. Atoms count as bonded within 1.22 times the sum of their covalent radii plus 0.1 Å, and hollows of different stacking aren't told apart. Wavenumbers are with the slab held still, so by the reduced mass the stretch of a bond to one of its atoms is too low, by up to about half where that atom is much the lighter. The layer is held still too, so the stretch of a heavy atom's bond to one of its light atoms can be several times too low. The layer's copies are spectators, and whatever the equation names is added to them. Every structure has that same count, which stay whole on the slab but are arranged anew, and its energy is taken against the layer alone, as its own search arranged it, which needn't be the lowest way. What is added can squeeze the spectators into the rest of a small cell, which can cost more than on a wide face at this coverage. Only a metal atom that is added, bare or in a complex, may bond to spectators, and not if one of its ligands is their like. Any other bond to one counts as another species, and so as another step. Whether such a layer would form, or last at a process's temperature, isn't tested here. Each reactant and product is at its lowest found, in a cell of its own with the whole layer. But Ru(cymene)(chd)* was sought by landing the free molecule, so a lower form may lie behind a barrier. A path may pass through such a form, and the values still count from the given one.", "the_layer_alone_in_rev-vdW-DF2": {"copies_by_their_bonds": {"C to 1 Ru (×5); H to 1 Ru": 1}}, "search": "The learned potential PET-MAD began 18 scans and 40 guesses with the bonds half made, tried tops in 64 further arrangements of the spectators, and refined the lowest. DFT tried 3 of its lowest paths, and a lower one may exist. Moves between sites, of the spectators too, are taken to be faster than the step.", "known_errors": ["Against 15 barriers of small molecules on Ru, Rh, Ir and NiAl, derived from measurements (three are those of functionals that match molecular beams, one of them RPBE), the mean absolute error was 0.41 eV (46% of the mean size) in rev-vdW-DF2, 0.50 (55%) in r²SCAN+rVV10, 0.35 (39%) in optB88-vdW and 0.16 (18%) in RPBE. On average rev-vdW-DF2 put the 7 from the gas 0.56 eV (77%) too low, the 5 splittings on the surface 0.29 eV (31%) too low and the 3 recombinations 0.28 eV (22%) too high. In rev-vdW-DF2, 29 differences between them of over 0.2 eV (0.87 on average) were 58% off, and 86% had the right sign. So rev-vdW-DF2 missed our pass mark (0.2 eV and 25%, with differences under 50% off and 85% right in sign). RPBE met it. Trends between faces are barely tested. No measured case had a halogen, a precursor or a large ligand, or was on Mo or a silicide.", "In all 26 whole reactions that were checked against tabulated enthalpies (of metal halides, carbonyls and RuO₄), all four methods put the way from the gaseous precursor to the film too far uphill, by a mean 1.6 to 1.9 eV a molecule (47% to 57% of the mean size). Their spread doesn't show this error, and how it's shared among the steps is unknown.", "That check is of clean faces. Among spectators only two values were checked, water's binding among O on Ru and CO's barrier to burning among O on Rh (with 0.44 of a layer, against the measured 0.5), and the mean absolute error was 0.18 eV (20% of the mean size) in rev-vdW-DF2, 0.33 (37%) in r²SCAN+rVV10, 0.18 (21%) in optB88-vdW and 0.27 (30%) in RPBE. These are too few for a pass.", "A lower arrangement may exist. A fragment that is no step's reactant has seldom had such a start.", "Of 161 random states and tops on covered faces, a search twice as long from another seed found one lower by over 0.1 eV for 29 (18%), by 1.12 eV at most, and only a higher one for 25. It found one for 1 of the 2 that had none.", "In 14 random cases with no spin in the narrower cells, VASP's r²SCAN+rVV10 gave the saddles' heights over their two ends within 0.008 eV of this program's on average (1.0% of their mean size), and 0.04 eV at worst."], "outcome": "The top is a saddle that was converged on DFT's forces, with a negative curvature along its mode. DFT relaxations from its two sides gave the structures before and after it. Those could stop at 0.05 eV/Å, so either may be a shelf and no true minimum.", "top_above_the_reactants_eV": {"covered": {"rev-vdW-DF2": 0.44, "r²SCAN+rVV10": 0.48, "optB88-vdW": 0.49, "RPBE": 0.57, "range": "0.13 eV, 26% of their mean size (0.05 eV without RPBE)"}, "clean": {"rev-vdW-DF2": 0.35, "r²SCAN+rVV10": 0.37, "optB88-vdW": 0.42, "RPBE": 0.42}}, "top_above_the_free_molecule_eV": {"covered": {"rev-vdW-DF2": -1.06, "r²SCAN+rVV10": -1.46, "optB88-vdW": -1.03, "RPBE": 2.15, "range": "3.61 eV, 253% of their mean size (0.43 eV without RPBE)", "signs": "differ, but only by RPBE's"}, "clean": {"rev-vdW-DF2": -1.49, "r²SCAN+rVV10": -1.97, "optB88-vdW": -1.34, "RPBE": 1.45}}, "rise_of_the_top_from_the_clean_face_eV": {"rev-vdW-DF2": 0.43, "r²SCAN+rVV10": 0.51, "optB88-vdW": 0.31, "RPBE": 0.7, "range": "0.39 eV, 80% of their mean size (0.20 eV without RPBE)", "signs": "agree"}, "rates": {"about": "By transition-state theory, at kT/h over the highest in free energy of the top and the two sides, with no tunnelling, diffusion or count of equivalent paths. Where two fragments meet, a constant is per site, and is to be multiplied by both coverages. The adsorbate's atoms vibrate harmonically on a rigid slab, with imaginary modes and those under 50 cm⁻¹ raised to that, which understates the entropy of what is loosely bound. They leave out the layer's own vibrations and the entropy of its arrangements. The products apart have no energy here, so no rise to them is counted.", "°C": [200, 300, 400], "forward": {"rev-vdW-DF2_zero_point_change_to_the_top_eV": -0.11, "rev-vdW-DF2_prefactor_over_the_top_at_300_°C_per_s": "5.4e+12", "log10_rate_constant_per_s": {"rev-vdW-DF2": [9.2, 9.8, 10.3], "r²SCAN+rVV10": [8.7, 9.4, 10.0], "optB88-vdW": [8.6, 9.4, 9.9], "RPBE": [7.8, 8.7, 9.4], "range": [1.4, 1.1, 0.9], "range_without_RPBE": [0.6, 0.4, 0.4]}}, "from_the_gas": {"about": "Of an ideal gas that is trapped at every collision, and then either leaves or takes this step, on 15 sites a nm². It assumes a free way to where the path begins, which may be a ready hole in the layer, so the real chance may be orders of magnitude lower.", "collisions_per_site_and_s_at_10_Pa": [4500.0, 4100.0, 3800.0], "log10_chance_per_collision_if_the_way_in_is_free": {"rev-vdW-DF2": [0.0, 0.0, 0.0], "r²SCAN+rVV10": [0.0, 0.0, 0.0], "optB88-vdW": [0.0, 0.0, 0.0], "RPBE": [-27.1, -23.3, -20.6], "range": [27.1, 23.3, 20.6], "range_without_RPBE": [0.0, 0.0, 0.0]}}}, "in_rev-vdW-DF2": {"apart": {"Ru(cymene)(chd)*": "C to 1 Ru (×3); H to 1 Ru", "H*": "H to 3 Ru"}, "along_the_path": {"before": {"eV_against_the_top_on_the_structures_mesh": -0.19, "parting_C2–H5_Å": 1.14, "bonded": "H to 1 Ru (×2); C to 1 Ru (×4)"}, "top": {"eV_against_the_top_on_the_structures_mesh": 0.0, "parting_C2–H5_Å": 1.41, "bonded": "C to 1 Ru (×5); H to 1 Ru"}, "after": {"eV_against_the_top_on_the_structures_mesh": -0.74, "parting_C2–H5_Å": 2.41, "bonded": "C to 1 Ru (×5); H to 3 Ru"}}, "at_the_top": {"bonds_to_the_slab_Å": {"C2–Ru(s)": [2.31], "H5–Ru(s)": [1.69], "C7–Ru(s)": [2.27], "C11–Ru(s)": [2.38], "C22–Ru(s)": [2.46], "C24–Ru(s)": [2.23]}, "own_bonds_Å": {"Ru1–C6": 2.31, "C2–C6": 1.48, "Ru1–C7": 2.28, "C6–C7": 1.47, "Ru1–C9": 2.22, "C7–C9": 1.45, "Ru1–C11": 2.34, "C9–C11": 1.45, "C11–C12": 1.54, "C12–C14": 1.53, "C12–C18": 1.53, "Ru1–C22": 2.28, "C11–C22": 1.46, "Ru1–C24": 2.28, "C6–C24": 1.47, "C22–C24": 1.48, "Ru1–C26": 2.13, "Ru1–C28": 2.13, "C26–C28": 1.43, "Ru1–C30": 2.14, "C28–C30": 1.44, "C30–C32": 1.52, "C32–C35": 1.54, "Ru1–C38": 2.16, "C26–C38": 1.44, "C35–C38": 1.52}, "bader_charge_e": -0.3, "bader_charges_e": {"Ru1": 0.62, "C2": -0.1, "C6": -0.1, "C7": -0.18, "C9": -0.12, "C11": -0.12, "C12": 0.07, "C14": 0.02, "C18": 0.02, "C22": -0.17, "C24": -0.19, "C26": -0.11, "C28": -0.11, "C30": -0.1, "C32": 0.06, "C35": 0.06, "C38": -0.11}, "work_function_eV": {"the_layer_alone": 4.25, "with_it": 3.65}, "wavenumbers_cm-1": "813i 44 47 60 69 79 94 99 110 120 129 143 148 179 186 215 230 263 270 297 307 338 348 379 387 406 421 425 445 452 476 513 538 558 578 598 614 649 690 749 772 782 807 816 831 834 840 842 860 865 878 883 911 934 948 979 983 995 1006 1007 1048 1061 1093 1094 1097 1114 1117 1124 1146 1160 1173 1188 1220 1234 1238 1246 1270 1286 1295 1307 1339 1348 1358 1378 1381 1394 1402 1408 1412 1421 1435 1436 1437 1449 1458 1814 2522 2891 2903 2905 2934 2941 2955 2963 2981 2995 3010 3015 3017 3019 3021 3058 3060 3061 3072 3094 3121", "to_the_nearest_spectators_Å": ["H25–H(l) 1.97"], "structure_Å": "Ru1 0.00 0.00 3.99; C2 -2.57 1.15 2.32; H3 -3.24 0.43 2.81; H4 -2.53 2.08 2.89; H5 -3.60 1.59 1.46; C6 -1.22 0.58 2.12; C7 -0.04 1.44 2.23; H8 -0.20 2.48 2.50; C9 1.29 0.88 2.42; H10 2.11 1.59 2.60; C11 1.57 -0.54 2.35; C12 2.93 -1.06 2.83; H13 3.58 -1.23 1.92; C14 2.86 -2.43 3.48; H15 3.87 -2.75 3.78; H16 2.47 -3.20 2.79; H17 2.22 -2.42 4.38; C18 3.72 -0.06 3.67; H19 3.15 0.26 4.56; H20 4.00 0.83 3.09; H21 4.66 -0.53 4.01; C22 0.39 -1.40 2.23; H23 0.48 -2.46 2.45; C24 -0.99 -0.87 2.14; H25 -1.80 -1.52 2.47; C26 0.75 -0.34 5.96; H27 1.82 -0.50 6.15; C28 0.19 0.97 5.88; H29 0.80 1.86 6.01; C30 -1.19 0.98 5.48; H31 -1.61 1.96 5.21; C32 -2.18 0.01 6.08; H33 -2.49 0.36 7.09; H34 -3.10 0.01 5.47; C35 -1.58 -1.40 6.16; H36 -2.18 -2.11 5.57; H37 -1.58 -1.79 7.19; C38 -0.15 -1.40 5.62; H39 0.28 -2.40 5.48; Ru(s) -2.73 1.38 0.02; Ru(s) 0.02 1.43 -0.04; Ru(s) 1.37 -0.98 0.01; Ru(s) -1.35 -0.99 -0.06; H(l) -3.53 -2.35 2.92"}}, "notes": ["In RPBE the reactant lies above the free molecule at this structure, so barriers and rates from that state mean little there."], "doubts": ["The barrier to getting through the layer from the gas has no estimate here, and may be what limits this step."], "run_times": ["a search for a fragment's layers with the learned potential PET-MAD (244 atoms): 3,726 s on 16 vCPUs (AMD EPYC).", "anneals by molecular dynamics, and relaxations with a learned potential, and not DFT (124 atoms): 136 s on one shared H100.", "relaxations with a learned potential, and not DFT (124 atoms): 2 s on one shared H100.", "rev-vdW-DF2 relaxation of a slab in our DFT code, 5 runs (124 atoms): 252 to 509 s each on 16 vCPUs (AMD EPYC).", "a run of our DFT code that needed more memory (124 atoms): 637 s on 16 vCPUs (AMD EPYC).", "rev-vdW-DF2 single point on a slab in our DFT code, with a search for lower electronic states (124 atoms): 344 s on 32 vCPUs (AMD EPYC).", "a search for a fragment's poses with the learned potential PET-MAD (139 atoms): 688 s on 16 vCPUs (AMD EPYC).", "a search for a step's saddles with the learned potential PET-MAD, 2 runs (139 to 163 atoms): 1,755 to 2,702 s each on 16 vCPUs (AMD EPYC).", "a search for a fragment's poses among spectators with the learned potential PET-MAD (163 atoms): 530 s on 16 vCPUs (AMD EPYC).", "rev-vdW-DF2 search for a saddle and its ends in our DFT code, with the learned potential PET-MAD choosing the steps (163 atoms): 2,816 s on 16 vCPUs (AMD EPYC).", "rev-vdW-DF2 single point on a slab in our DFT code, with a search for lower electronic states, 3 runs (124 to 163 atoms): 166 to 2,216 s each on 16 vCPUs (AMD EPYC, Intel Xeon).", "r²SCAN+rVV10 single point on a slab in our DFT code, with a search for lower electronic states, 2 runs (124 to 163 atoms): 560 to 1,066 s each on 16 vCPUs (AMD EPYC, Intel Xeon).", "optB88-vdW single point on a slab in our DFT code, with a search for lower electronic states, 2 runs (124 to 163 atoms): 192 to 214 s each on 16 vCPUs (AMD EPYC, Intel Xeon).", "RPBE single point on a slab in our DFT code, with a search for lower electronic states, 2 runs (124 to 163 atoms): 121 to 131 s each on 16 vCPUs (AMD EPYC, Intel Xeon).", "rev-vdW-DF2 force constants of an adsorbate by finite differences in our DFT code, 7 runs (163 atoms): 1,391 to 4,370 s each on 16 vCPUs (AMD EPYC, Intel Xeon)."]}